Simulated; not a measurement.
{"formula": "Sc2TiAs3", "space_group": "I4/mmm", "property": "magnetic moments under pressure", "method": {"name": "r²SCAN, from cells of slightly less and more volume with the shape and atoms relaxed, at 0 K", "program": "dft", "known_error": "In our tests of r²SCAN on three strongly magnetic metals, the net moment's fall with pressure was within 12% of the measured one in two of them, but three times too small in YFe₂, and in 29 crystals whose d ln m/d ln V was 1 or more, another meta-GGA found no magnetic order in half, and typically differed by a factor of two in the rest."}, "caution": "The crystal's structure or ground state is in some doubt; see the notes after the results.", "values": {"log_moment_slope_with_log_volume": null, "hydrostatic_bulk_modulus_GPa": 99.0}, "structure": {"cell": {"a": 3.8, "c": 16.059}, "sites": [["Sc", "4e", 0, 0, 0.3331], ["Ti", "2a", 0, 0, 0], ["As", "2b", 0, 0, 0.5], ["As", "4e", 0, 0, 0.1625]], "relaxed_in": "r²SCAN", "starting_structure": "a calculated one from the Alexandria database"}, "ground_state": {"method": "r²SCAN", "program": "dft", "energy_above_hull_meV_per_atom": 56, "magnetic_order": "antiferromagnetic", "kind_of_order_is_decided_in_this_method": false}, "notes_on_the_results": {"notes": ["With 2% less and more volume (steps of 0.02 in ln V), and the shape and atoms relaxed, in the same magnetic order, the pressure changes by +2.07 and −1.90 GPa, which is a bulk modulus of 99.0 GPa. Each 1% of volume changes a by 0.34% and c by 0.33%.", "The moments are too weak for a slope, at 0.045 μB per atom. From the squeezed cell to the stretched one, the integral of the spin density's size is 0.030, 0.045 and 0.060 μB per atom.", "The remaining notes are on the crystal's structure and ground state.", "The magnetic order is undecided, since the lowest states are too close to rank with confidence. Only some starts reach its moments, and DFT often gives such a metal moments that the real one lacks, so this one's may not be real."]}, "run_times": {"this_property": ["r²SCAN relaxation in a fixed cell, 7 runs (12 atoms, 450 k-points, spin-polarised): from 33 s (1 step) to 83 s (3 steps) on 16 vCPUs (Intel Xeon), summing to 6.5 min."]}}